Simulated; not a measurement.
{"formula": "GeV3O9", "space_group": "Cc", "property": "surface energy and band edges", "of": {"face": "(1 0 0)", "terminations": ["half a plane of Ge, with O at 0.15 Å, O at 0.94 Å and V at 1.41 Å beneath it as cut", "half a plane of Ge, with O at 0.12 Å, O at 0.95 Å and V at 1.34 Å beneath it as cut"]}, "method": {"name": "r²SCAN+U (U = 1 eV on V) on a slab", "program": "dft"}, "notes": ["The cut leaves half of one plane on each side, and a face that ends in a whole plane can have very different values.", "The cut breaks 8.8 Ge–O (1.86 to 1.91 Å) bonds per nm², for the two new faces together.", "The slab's two sides differ, so its energy and stress are their means, and any pair of numbers is in the order of the terminations.", "With a U, the d or f electrons at a face may have several states, and no other was sought.", "The slab is bare and stoichiometric. A learned potential (PET-OMat) chose its cut.", "The remaining notes are on the crystal's structure and ground state.", "r²SCAN+U can choose the wrong magnetic order, or give one to a crystal that really has none.", "A U can give moments to a compound with one d electron that really has none, as it does the metal SrVO₃, and VO₂, whose ions really pair."], "caution": "Some of these results are doubtful; see the notes after them.", "structure": {"cell": {"a": 13.851, "b": 6.866, "c": 9.884, "beta": 126.35}, "sites": [["Ge", "4a", 0, 0.2456, 0], ["V", "4a", 0.1199, 0.4023, 0.8116], ["V", "4a", 0.2525, 0.0196, 0.7529], ["V", "4a", 0.3738, 0.3994, 0.6811], ["O", "4a", 0.0108, 0.3586, 0.8379], ["O", "4a", 0.0848, 0.4554, 0.1475], ["O", "4a", 0.144, 0.1157, 0.0877], ["O", "4a", 0.188, 0.1707, 0.8139], ["O", "4a", 0.2508, 0.499, 0.504], ["O", "4a", 0.3257, 0.1645, 0.6955], ["O", "4a", 0.3542, 0.1287, 0.4131], ["O", "4a", 0.4156, 0.4678, 0.3511], ["O", "4a", 0.4866, 0.3719, 0.661]], "relaxed_in": "r²SCAN+U (U = 1 eV on V)", "starting_structure": "a calculated one from the Alexandria database", "slab": {"atoms": 78, "thickness_A": 16.7, "surface_cell": {"a": 6.87, "b": 9.88, "gamma": 90.0}}}, "values": {"mean_surface_energy_J_per_m2": null, "ionisation_energy_eV": null, "electron_affinity_eV": null}, "ground_state": {"method": "r²SCAN+U", "program": "dft", "energy_above_hull_meV_per_atom": 56, "magnetic_order": "ferromagnetic", "kind_of_order_is_decided_in_this_method": false}, "notes_on_the_results": {"notes": ["Those differ slightly, which adds to the error of any difference between the runs, and can by itself fail a check.", "As cut, the slab has an electric field inside, from a polar cut or from charge that passes between its sides, and it wasn't relaxed. Another termination of this face needn't have one. Such a field tilts a slab's levels, and makes its energy depend on its thickness. Its electrons may also have filled other orbitals than the crystal's, which can itself give a field. So its figures are unreliable, and none is given as a value.", "The remaining notes are on the crystal's structure and ground state.", "The magnetic order is undecided, since the lowest states are too close to rank with confidence."], "on_the_method": {"known_error": "None applies, since it gives no value."}}, "run_times": {"this_property": ["The learned potential PET-OMat, first guess at the structure, which DFT may not use (26 atoms): 11 s on 4 vCPUs (Intel Xeon).", "The learned potential PET-OMat, screening and relaxations of candidate slabs, 6 runs: from 1.8 min (at most 96 atoms, 1 face) to 6.8 min (at most 96 atoms, 11 faces) on 16 vCPUs, summing to 21 min.", "r²SCAN+U single point, 2 runs (130 atoms, spin-polarised, cell with vacuum): 23 min (15 k-points) and 1.8 h (32 k-points) on 32 vCPUs.", "r²SCAN+U single point, 15 runs (spin-polarised): from 43 s (26 atoms, 96 k-points) to 13 min (130 atoms, 12 k-points, cell with vacuum) on 16 vCPUs (AMD EPYC), summing to 59 min.", "r²SCAN+U single point, 3 runs (130 atoms, spin-polarised, cell with vacuum): from 8.4 min (35 k-points) to 57 min (40 k-points) on 32 vCPUs (AMD EPYC), summing to 80 min.", "r²SCAN+U relaxation in a fixed cell, 6 runs (spin-polarised): from 1.9 min (26 atoms, 108 k-points, 8 steps) to 43 min (130 atoms, 8 k-points, cell with vacuum, 21 steps) on 16 vCPUs (AMD EPYC), summing to 84 min.", "r²SCAN+U relaxation in a fixed cell (130 atoms, 15 k-points, spin-polarised, cell with vacuum, 5 steps): 11 min on 32 vCPUs (AMD EPYC).", "r²SCAN+U single point with band energies, 3 runs (spin-polarised): from 13 s (26 atoms, 3×3×3 k-mesh, bands at 1 k-point) to 10 min (130 atoms, 15 k-points, bands at 17 k-points, cell with vacuum) on 16 vCPUs (AMD EPYC), summing to 11 min.", "HSE06 single point with band energies (26 atoms, 3×3×3 k-mesh, bands at 3 k-points, spin-polarised): 92 s on 16 vCPUs (AMD EPYC).", "Together these used 167 vCPU-hours.", "These runs were for 5 cuts of its faces together."]}}